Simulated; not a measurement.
{"formula": "IrCuGa2", "space_group": "Cmme", "property": "plasma frequency and Fermi velocity", "method": {"name": "r²SCAN", "program": "The DFT code and BoltzTraP2 26.3.1", "known_error": "In our tests on 28 metals, its plasma frequencies missed the measured ones by 13% in the median and were mostly too high, most of all in the magnets Fe and FeSn, at 1.7 and 2.6 times the measured."}, "notes": ["BoltzTraP2 interpolated the bands from 815 irreducible k-points. The sums over the Fermi surface are at 300 K, without spin–orbit coupling. The plasma frequency is Drude's, unscreened. All electrons are taken to have one mean free path λ, which isn't calculated. Correlations that make electrons heavier are left out."], "values": {"plasma_frequency_eV": 2.19, "rms_fermi_velocity_1e5_m_per_s": 4.99, "resistivity_times_mean_free_path_1e-16_ohm_m2": 57.8, "lowest_plasma_frequency_eV": 1.99, "highest_plasma_frequency_eV": 2.39, "resistivity_times_mean_free_path_along_best_axis_1e-16_ohm_m2": 41.7, "resistivity_times_mean_free_path_along_worst_axis_1e-16_ohm_m2": 117}, "structure": {"cell": {"a": 5.078, "b": 8.148, "c": 5.248}, "sites": [["Ir", "4g", 0, 0.25, 0.314], ["Cu", "4a", 0.25, 0, 0], ["Ga", "4b", 0.25, 0, 0.5], ["Ga", "4g", 0, 0.25, 0.8292]], "relaxed_in": "r²SCAN", "starting_structure": "a calculated one, made by putting other elements into a structure from the Materials Project or the Crystallography Open Database and relaxing it with the learned potential PET-OMat"}, "ground_state": {"method": "r²SCAN", "program": "dft", "energy_above_hull_meV_per_atom": 12, "magnetic_order": "none"}, "notes_on_the_results": {"notes": ["The plasma frequency is 2.39 eV along a, 2.17 along b and 1.99 along c, with a root mean square of 2.19. On their own k-mesh, these sums have 0.10 states per eV and atom at the Fermi level.", "The resistivity times λ is 41.7 × 10⁻¹⁶ Ω m² along a, 51.6 along b and 117 along c, with a harmonic mean of 57.8."]}, "run_times": {"this_property": ["r²SCAN single point with band energies (8 atoms, 448 k-points, bands at 138 k-points): 16 s on 4 vCPUs (AMD EPYC).", "r²SCAN single point with band energies, 4 runs (8 atoms, 448 k-points): from 8 s (bands at 310 k-points) to 14 s (bands at 815 k-points) on 16 vCPUs (AMD EPYC), summing to 44 s.", "BoltzTraP2, band interpolation and Boltzmann transport, 3 runs (8 atoms, 4 bands): from 4 s (138 irreducible k-points) to 7 s (815 irreducible k-points) on 4 vCPUs (AMD EPYC), summing to 17 s.", "Together these used 14 vCPU-minutes."]}}